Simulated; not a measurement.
{"formula": "K3Co(CN)6", "space_group": "P2_1/c", "property": "infrared spectrum", "method": {"name": "r²SCAN, from the harmonic vibrations at Γ and the Born charges", "program": "dft", "known_error": "In our tests of r²SCAN on 200 measured infrared and Raman lines of 41 crystals, half of the frequencies were within 1.6% and nine in ten within 7%, soft ones worst, but no intensity was compared with a measurement."}, "notes": ["By symmetry, the optical modes are 21Ag + 21Bg, seen in Raman spectra alone; and 26Au + 25Bu, seen in infrared spectra alone.", "Only a few kinds of bond are examined in naming a mode's motion, so it may also stretch others.", "The lines are at their harmonic, transverse frequencies. Stability away from Γ wasn't calculated. Intensities are areas, averaged over directions and for a mole of the formula as it's written. A relative one has the largest as 100, and is null where symmetry forbids the line. Brackets give the direction of the field that is absorbed. Only the main shares of the kinetic energy are given.", "The remaining notes are on the crystal's structure and ground state.", "The gap in r²SCAN is typically 20 to 30% too narrow, by our tests.", "r²SCAN puts the magnetic metals Cr, Fe and Co too low in energy beside many of their compounds, so this crystal's energy above the hull may be too high."], "caution": "Some of these results are doubtful; see the notes after them.", "values": {"infrared_active_lines": 51, "strongest_line_cm-1": 2172, "its_intensity_km_per_mol": 351, "total_intensity_km_per_mol": 1926, "highest_polar_longitudinal_frequency_cm-1": 2178, "lines": [{"frequency_cm-1": 42, "symmetry": "Au (∥ b)", "relative_intensity": 6, "raman_active": false, "kinetic_energy": "N 27%, K 26%, C 25%"}, {"frequency_cm-1": 49, "symmetry": "Bg", "relative_intensity": null, "raman_active": true, "kinetic_energy": "K 53%, N 38%"}, {"frequency_cm-1": 51, "symmetry": "Ag", "relative_intensity": null, "raman_active": true, "kinetic_energy": "K 74%, N 20%"}, {"frequency_cm-1": 53, "symmetry": "Au (∥ b)", "relative_intensity": 4, "raman_active": false, "kinetic_energy": "N 28%, K 27%, C 24%"}, {"frequency_cm-1": 55, "symmetry": "Bu (⊥ b)", "relative_intensity": 0, "raman_active": false, "kinetic_energy": "K 37%, C 22%, Co 21%"}, {"frequency_cm-1": 61, "symmetry": "Bu (⊥ b)", "relative_intensity": 2, "raman_active": false, "kinetic_energy": "K 79%"}, {"frequency_cm-1": 72, "symmetry": "Au (∥ b)", "relative_intensity": 5, "raman_active": false, "kinetic_energy": "K 78%"}, {"frequency_cm-1": 77, "symmetry": "Bg", "relative_intensity": null, "raman_active": true, "kinetic_energy": "N 45%, K 39%, C 17%", "motion": "shifts CN groups"}, {"frequency_cm-1": 77, "symmetry": "Ag", "relative_intensity": null, "raman_active": true, "kinetic_energy": "K 54%, N 34%"}, {"frequency_cm-1": 88, "symmetry": "Ag", "relative_intensity": null, "raman_active": true, "kinetic_energy": "N 47%, K 41%"}, {"frequency_cm-1": 89, "symmetry": "Au (∥ b)", "relative_intensity": 0, "raman_active": false, "kinetic_energy": "K 72%, N 22%"}, {"frequency_cm-1": 92, "symmetry": "Bu (⊥ b)", "relative_intensity": 3, "raman_active": false, "kinetic_energy": "K 52%, N 39%"}, {"frequency_cm-1": 94, "symmetry": "Bu (⊥ b)", "relative_intensity": 4, "raman_active": false, "kinetic_energy": "K 61%, N 28%"}, {"frequency_cm-1": 97, "symmetry": "Au (∥ b)", "relative_intensity": 1, "raman_active": false, "kinetic_energy": "K 56%, N 30%"}, {"frequency_cm-1": 103, "symmetry": "Ag", "relative_intensity": null, "raman_active": true, "kinetic_energy": "K 67%, N 25%"}, {"frequency_cm-1": 105, "symmetry": "Bu (⊥ b)", "relative_intensity": 5, "raman_active": false, "kinetic_energy": "N 54%, K 32%", "motion": "shifts CN groups"}, {"frequency_cm-1": 107, "symmetry": "Bg", "relative_intensity": null, "raman_active": true, "kinetic_energy": "N 48%, K 39%", "motion": "shifts CN groups"}, {"frequency_cm-1": 113, "symmetry": "Au (∥ b)", "relative_intensity": 9, "raman_active": false, "kinetic_energy": "K 49%, Co 20%, N 17%"}, {"frequency_cm-1": 114, "symmetry": "Ag", "relative_intensity": null, "raman_active": true, "kinetic_energy": "N 76%, C 23%", "motion": "shifts CN groups"}, {"frequency_cm-1": 118, "symmetry": "Bg", "relative_intensity": null, "raman_active": true, "kinetic_energy": "N 46%, K 37%, C 17%", "motion": "shifts CN groups"}, {"frequency_cm-1": 118, "symmetry": "Au (∥ b)", "relative_intensity": 1, "raman_active": false, "kinetic_energy": "N 45%, K 34%"}, {"frequency_cm-1": 118, "symmetry": "Bu (⊥ b)", "relative_intensity": 2, "raman_active": false, "kinetic_energy": "K 39%, Co 24%, N 21%"}, {"frequency_cm-1": 127, "symmetry": "Ag", "relative_intensity": null, "raman_active": true, "kinetic_energy": "N 57%, K 23%, C 20%", "motion": "shifts CN groups"}, {"frequency_cm-1": 128, "symmetry": "Bu (⊥ b)", "relative_intensity": 17, "raman_active": false, "kinetic_energy": "K 63%, N 29%"}, {"frequency_cm-1": 129, "symmetry": "Bu (⊥ b)", "relative_intensity": 12, "raman_active": false, "kinetic_energy": "K 36%, N 28%, Co 23%"}, {"frequency_cm-1": 131, "symmetry": "Bg", "relative_intensity": null, "raman_active": true, "kinetic_energy": "N 47%, K 35%, C 18%", "motion": "shifts CN groups"}, {"frequency_cm-1": 131, "symmetry": "Au (∥ b)", "relative_intensity": 12, "raman_active": false, "kinetic_energy": "K 55%, N 35%"}, {"frequency_cm-1": 136, "symmetry": "Au (∥ b)", "relative_intensity": 4, "raman_active": false, "kinetic_energy": "N 74%", "motion": "shifts CN groups"}, {"frequency_cm-1": 141, "symmetry": "Bg", "relative_intensity": null, "raman_active": true, "kinetic_energy": "K 78%, N 17%"}, {"frequency_cm-1": 144, "symmetry": "Au (∥ b)", "relative_intensity": 0, "raman_active": false, "kinetic_energy": "K 63%, N 26%"}, {"frequency_cm-1": 149, "symmetry": "Ag", "relative_intensity": null, "raman_active": true, "kinetic_energy": "N 61%, K 30%", "motion": "shifts CN groups"}, {"frequency_cm-1": 151, "symmetry": "Bu (⊥ b)", "relative_intensity": 7, "raman_active": false, "kinetic_energy": "N 70%, K 18%", "motion": "shifts CN groups"}, {"frequency_cm-1": 158, "symmetry": "Bu (⊥ b)", "relative_intensity": 10, "raman_active": false, "kinetic_energy": "N 59%, K 26%"}, {"frequency_cm-1": 158, "symmetry": "Bg", "relative_intensity": null, "raman_active": true, "kinetic_energy": "N 87%", "motion": "shifts CN groups"}, {"frequency_cm-1": 161, "symmetry": "Au (∥ b)", "relative_intensity": 0, "raman_active": false, "kinetic_energy": "N 65%, K 23%", "motion": "shifts CN groups"}, {"frequency_cm-1": 163, "symmetry": "Ag", "relative_intensity": null, "raman_active": true, "kinetic_energy": "N 86%", "motion": "shifts CN groups"}, {"frequency_cm-1": 166, "symmetry": "Bu (⊥ b)", "relative_intensity": 20, "raman_active": false, "kinetic_energy": "N 63%, K 29%"}, {"frequency_cm-1": 169, "symmetry": "Bg", "relative_intensity": null, "raman_active": true, "kinetic_energy": "N 84%", "motion": "shifts CN groups"}, {"frequency_cm-1": 173, "symmetry": "Au (∥ b)", "relative_intensity": 0, "raman_active": false, "kinetic_energy": "N 80%", "motion": "shifts CN groups"}, {"frequency_cm-1": 174, "symmetry": "Bu (⊥ b)", "relative_intensity": 26, "raman_active": false, "kinetic_energy": "N 64%, K 30%", "motion": "shifts CN groups"}, {"frequency_cm-1": 177, "symmetry": "Au (∥ b)", "relative_intensity": 0, "raman_active": false, "kinetic_energy": "N 48%, K 45%"}, {"frequency_cm-1": 186, "symmetry": "Bg", "relative_intensity": null, "raman_active": true, "kinetic_energy": "N 76%", "motion": "shifts CN groups"}, {"frequency_cm-1": 190, "symmetry": "Ag", "relative_intensity": null, "raman_active": true, "kinetic_energy": "N 81%", "motion": "shifts CN groups"}, {"frequency_cm-1": 204, "symmetry": "Au (∥ b)", "relative_intensity": 7, "raman_active": false, "kinetic_energy": "N 65%, K 25%", "motion": "shifts CN groups"}, {"frequency_cm-1": 210, "symmetry": "Bu (⊥ b)", "relative_intensity": 10, "raman_active": false, "kinetic_energy": "N 62%, K 26%", "motion": "shifts CN groups"}, {"frequency_cm-1": 347, "symmetry": "Ag", "relative_intensity": null, "raman_active": true, "kinetic_energy": "C 72%, N 28%", "motion": "turns CN groups"}, {"frequency_cm-1": 348, "symmetry": "Bg", "relative_intensity": null, "raman_active": true, "kinetic_energy": "C 72%, N 28%", "motion": "turns CN groups"}, {"frequency_cm-1": 352, "symmetry": "Bg", "relative_intensity": null, "raman_active": true, "kinetic_energy": "C 70%, N 30%", "motion": "turns CN groups"}, {"frequency_cm-1": 353, "symmetry": "Ag", "relative_intensity": null, "raman_active": true, "kinetic_energy": "C 69%, N 31%", "motion": "turns CN groups"}, {"frequency_cm-1": 364, "symmetry": "Ag", "relative_intensity": null, "raman_active": true, "kinetic_energy": "C 77%, N 23%", "motion": "turns CN groups"}, {"frequency_cm-1": 365, "symmetry": "Bg", "relative_intensity": null, "raman_active": true, "kinetic_energy": "C 76%, N 24%", "motion": "turns CN groups"}, {"frequency_cm-1": 421, "symmetry": "Ag", "relative_intensity": null, "raman_active": true, "kinetic_energy": "N 57%, C 43%", "motion": "shifts CN groups"}, {"frequency_cm-1": 422, "symmetry": "Bg", "relative_intensity": null, "raman_active": true, "kinetic_energy": "N 57%, C 43%", "motion": "shifts CN groups"}, {"frequency_cm-1": 423, "symmetry": "Ag", "relative_intensity": null, "raman_active": true, "kinetic_energy": "N 57%, C 43%", "motion": "shifts CN groups"}, {"frequency_cm-1": 423, "symmetry": "Bg", "relative_intensity": null, "raman_active": true, "kinetic_energy": "N 57%, C 43%", "motion": "shifts CN groups"}, {"frequency_cm-1": 427, "symmetry": "Bg", "relative_intensity": null, "raman_active": true, "kinetic_energy": "N 57%, C 43%", "motion": "shifts CN groups"}, {"frequency_cm-1": 427, "symmetry": "Ag", "relative_intensity": null, "raman_active": true, "kinetic_energy": "N 57%, C 43%", "motion": "shifts CN groups"}, {"frequency_cm-1": 431, "symmetry": "Au (∥ b)", "relative_intensity": 11, "raman_active": false, "kinetic_energy": "C 53%, N 35%", "motion": "shifts CN groups"}, {"frequency_cm-1": 431, "symmetry": "Bu (⊥ b)", "relative_intensity": 14, "raman_active": false, "kinetic_energy": "C 52%, N 34%", "motion": "shifts CN groups"}, {"frequency_cm-1": 433, "symmetry": "Au (∥ b)", "relative_intensity": 3, "raman_active": false, "kinetic_energy": "C 51%, N 34%", "motion": "shifts CN groups"}, {"frequency_cm-1": 433, "symmetry": "Bu (⊥ b)", "relative_intensity": 6, "raman_active": false, "kinetic_energy": "C 54%, N 34%", "motion": "shifts CN groups"}, {"frequency_cm-1": 434, "symmetry": "Bu (⊥ b)", "relative_intensity": 8, "raman_active": false, "kinetic_energy": "C 50%, N 36%", "motion": "shifts CN groups"}, {"frequency_cm-1": 434, "symmetry": "Au (∥ b)", "relative_intensity": 0, "raman_active": false, "kinetic_energy": "C 52%, N 34%", "motion": "shifts CN groups"}, {"frequency_cm-1": 459, "symmetry": "Bu (⊥ b)", "relative_intensity": 0, "raman_active": false, "kinetic_energy": "C 87%", "motion": "turns CN groups"}, {"frequency_cm-1": 460, "symmetry": "Au (∥ b)", "relative_intensity": 0, "raman_active": false, "kinetic_energy": "C 87%", "motion": "turns CN groups"}, {"frequency_cm-1": 474, "symmetry": "Bu (⊥ b)", "relative_intensity": 0, "raman_active": false, "kinetic_energy": "C 87%", "motion": "turns CN groups"}, {"frequency_cm-1": 474, "symmetry": "Au (∥ b)", "relative_intensity": 0, "raman_active": false, "kinetic_energy": "C 87%", "motion": "turns CN groups"}, {"frequency_cm-1": 476, "symmetry": "Au (∥ b)", "relative_intensity": 0, "raman_active": false, "kinetic_energy": "C 87%", "motion": "turns CN groups"}, {"frequency_cm-1": 477, "symmetry": "Bu (⊥ b)", "relative_intensity": 0, "raman_active": false, "kinetic_energy": "C 86%", "motion": "turns CN groups"}, {"frequency_cm-1": 506, "symmetry": "Ag", "relative_intensity": null, "raman_active": true, "kinetic_energy": "C 90%", "motion": "turns CN groups"}, {"frequency_cm-1": 508, "symmetry": "Bg", "relative_intensity": null, "raman_active": true, "kinetic_energy": "C 90%", "motion": "turns CN groups"}, {"frequency_cm-1": 509, "symmetry": "Ag", "relative_intensity": null, "raman_active": true, "kinetic_energy": "C 90%", "motion": "turns CN groups"}, {"frequency_cm-1": 509, "symmetry": "Bg", "relative_intensity": null, "raman_active": true, "kinetic_energy": "C 90%", "motion": "turns CN groups"}, {"frequency_cm-1": 521, "symmetry": "Ag", "relative_intensity": null, "raman_active": true, "kinetic_energy": "C 91%", "motion": "turns CN groups"}, {"frequency_cm-1": 521, "symmetry": "Bg", "relative_intensity": null, "raman_active": true, "kinetic_energy": "C 91%", "motion": "turns CN groups"}, {"frequency_cm-1": 583, "symmetry": "Au (∥ b)", "relative_intensity": 5, "raman_active": false, "kinetic_energy": "C 48%, Co 43%"}, {"frequency_cm-1": 584, "symmetry": "Bu (⊥ b)", "relative_intensity": 4, "raman_active": false, "kinetic_energy": "C 48%, Co 42%"}, {"frequency_cm-1": 590, "symmetry": "Au (∥ b)", "relative_intensity": 3, "raman_active": false, "kinetic_energy": "C 53%, Co 39%"}, {"frequency_cm-1": 590, "symmetry": "Bu (⊥ b)", "relative_intensity": 6, "raman_active": false, "kinetic_energy": "C 53%, Co 39%"}, {"frequency_cm-1": 592, "symmetry": "Bu (⊥ b)", "relative_intensity": 8, "raman_active": false, "kinetic_energy": "C 52%, Co 39%"}, {"frequency_cm-1": 593, "symmetry": "Au (∥ b)", "relative_intensity": 0, "raman_active": false, "kinetic_energy": "C 52%, Co 39%"}, {"frequency_cm-1": 2169, "symmetry": "Au (∥ b)", "relative_intensity": 91, "raman_active": false, "kinetic_energy": "C 56%, N 44%", "motion": "stretches C–N"}, {"frequency_cm-1": 2171, "symmetry": "Bu (⊥ b)", "relative_intensity": 72, "raman_active": false, "kinetic_energy": "C 56%, N 44%", "motion": "stretches C–N"}, {"frequency_cm-1": 2172, "symmetry": "Au (∥ b)", "relative_intensity": 21, "raman_active": false, "kinetic_energy": "C 56%, N 44%", "motion": "stretches C–N"}, {"frequency_cm-1": 2172, "symmetry": "Bu (⊥ b)", "relative_intensity": 100, "raman_active": false, "kinetic_energy": "C 56%, N 44%", "motion": "stretches C–N"}, {"frequency_cm-1": 2174, "symmetry": "Au (∥ b)", "relative_intensity": 2, "raman_active": false, "kinetic_energy": "C 56%, N 44%", "motion": "stretches C–N"}, {"frequency_cm-1": 2175, "symmetry": "Bu (⊥ b)", "relative_intensity": 25, "raman_active": false, "kinetic_energy": "C 56%, N 44%", "motion": "stretches C–N"}, {"frequency_cm-1": 2182, "symmetry": "Ag", "relative_intensity": null, "raman_active": true, "kinetic_energy": "C 57%, N 43%", "motion": "stretches C–N"}, {"frequency_cm-1": 2183, "symmetry": "Ag", "relative_intensity": null, "raman_active": true, "kinetic_energy": "C 57%, N 43%", "motion": "stretches C–N"}, {"frequency_cm-1": 2185, "symmetry": "Bg", "relative_intensity": null, "raman_active": true, "kinetic_energy": "C 57%, N 43%", "motion": "stretches C–N"}, {"frequency_cm-1": 2185, "symmetry": "Bg", "relative_intensity": null, "raman_active": true, "kinetic_energy": "C 57%, N 43%", "motion": "stretches C–N"}, {"frequency_cm-1": 2208, "symmetry": "Ag", "relative_intensity": null, "raman_active": true, "kinetic_energy": "C 57%, N 43%", "motion": "stretches C–N"}, {"frequency_cm-1": 2208, "symmetry": "Bg", "relative_intensity": null, "raman_active": true, "kinetic_energy": "C 57%, N 43%", "motion": "stretches C–N"}]}, "structure": {"cell": {"a": 7.006, "b": 10.321, "c": 8.328, "beta": 107.45}, "sites": [["K", "2a", 0, 0, 0], ["K", "4e", 0.4988, 0.2292, 0.875], ["Co", "2c", 0, 0, 0.5], ["C", "4e", 0.1196, 0.1637, 0.5272], ["C", "4e", 0.1812, 0.5554, 0.8876], ["C", "4e", 0.1825, 0.5507, 0.2053], ["N", "4e", 0.1999, 0.2362, 0.0471], ["N", "4e", 0.2922, 0.5896, 0.8166], ["N", "4e", 0.2947, 0.5807, 0.3337]], "relaxed_in": "r²SCAN", "starting_structure": "a calculated one from the Materials Project"}, "ground_state": {"method": "r²SCAN", "program": "dft", "energy_above_hull_meV_per_atom": 49, "magnetic_order": "none"}, "notes_on_the_results": {"notes": ["The second strongest line, at 2169 cm⁻¹, is 91% as strong as the strongest, so a small error could make them change places.", "The Born charges, as means over directions and each element's atoms, are 1.21 for K, −0.87 for Co, 0.43 for C and −0.89 for N. A line's dipole needn't follow from the mean Born charges, since their principal values run from 0.82 to 1.38 for K, from 0.18 to 0.97 for C and from −1.46 to −0.56 for N."]}, "run_times": {"this_property": ["r²SCAN DFPT Γ-point phonons, permittivity and Born charges with their ground state (32 atoms, 20 k-points, further k-points of its own for the field's response): 78 s on 16 vCPUs (AMD EPYC)."]}}